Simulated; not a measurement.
{"formula": "GeS2", "space_group": "I-42d", "property": "core-level shift in X-ray photoemission", "of": {"line": "S 2p", "reference": "2H-TaS₂, in space group 194"}, "method": {"name": "r²SCAN without spin–orbit coupling, with a core electron taken out of one atom in a supercell of 48 atoms, and the valence electrons relaxed (ΔSCF). Our own script subtracts the reference crystal's result", "program": "VASP 6.6.1, with our DFT code and pydefect 0.10.1 for a charged supercell's images", "known_error": "In our tests on 31 lines of mostly covalent crystals with a gap and no oxygen or halogen, it missed the measured shifts by 0.3 eV on average, usually too high, and by about 0.9 in diamond, AlN and ZnS, while in ionic oxides most shifts were about 1 eV too high."}, "notes": ["The hole leaves the supercell charged. The screening part includes a correction of +0.37 eV for its periodic images, with the electrons' permittivity of 5.2 to 5.5 that our DFT code gives in r²SCAN.", "Counted from the valence band's top, as the known error's measurements of such crystals are too, a shift tells as much of that top as of the atom's charge. Counted from the Fermi level, as most spectra are, the line would lie higher by up to that top's real distance from the conduction band. The top is r²SCAN's, whose error differs between kinds of state, so a small shift between two crystals with unlike tops may be the functional's.", "A positive shift is a higher binding energy than the reference's. The initial-state part is from the level's depth in the ground state, and the screening part is positive where the hole is screened less well than in the reference. Satellites, vibrations and surfaces are left out.", "The level's depth is from the crystal's own cell, and the screening part from two runs of the supercell with the same settings, with the hole and without. There the hole's atom is a species of its own, and the others may have softer PAW files.", "The reference was calculated at its measured structure.", "The remaining notes are on the crystal's structure and ground state.", "The measured crystal that matches it was made under high pressure, and may be only metastable at normal pressure.", "A real form can lie above another if it is made at high pressure or temperature. DFT can also misrank two forms, as r²SCAN puts rutile above anatase, and hcp Co above bcc.", "The gap in r²SCAN is typically 20 to 30% too narrow, by our tests."], "caution": "The crystal's structure or ground state is in some doubt; see the notes after the results.", "structure": {"cell": {"a": 5.676, "c": 9.021}, "sites": [["Ge", "4a", 0, 0, 0], ["S", "8d", 0.2282, 0.25, 0.125]], "relaxed_in": "r²SCAN", "starting_structure": "a measured one from the Crystallography Open Database"}, "values": {"binding_energy_from_the_valence_band_top_eV": 160.88, "binding_energy_shift_eV": 0.07, "initial_state_part_eV": -0.64, "screening_part_eV": 0.7, "counted_from": "the valence band's top", "reference_counted_from": "the Fermi level"}, "ground_state": {"method": "r²SCAN", "program": "our DFT code", "energy_above_hull_meV_per_atom": 7, "magnetic_order": "none"}, "notes_on_the_results": {"notes": ["The remaining notes are on the crystal's structure and ground state.", "Its volume ends 6% larger than in the measured structure from which it began, which is beyond the usual error.", "The crystal lies 7 meV per atom above another structure of this formula, a measured one (COD 2106673) in space group P2_1/c, whose strongest bonds, judged by their lengths, form layers."]}, "run_times": {"this_property": ["Our DFT code, r²SCAN DFPT permittivity and Born charges with their ground state (6 atoms, 5×5×5 k-mesh, 6×6×6 k-mesh for the field's response in a reduced basis): 97 s on 4 vCPUs (Intel Xeon).", "pydefect, image-charge correction: 2 s on 4 vCPUs (Intel Xeon).", "Its runs, timed or not, include those on its reference."]}}